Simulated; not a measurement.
{"formula": "Hf5MoIn2", "space_group": "I4/mmm", "property": "orbital make-up of the electronic states", "method": {"name": "r²SCAN, with Löwdin's projections of the states", "program": "our DFT code", "known_error": "In our tests on 61 crystals, our DFT code and VASP agreed within 0.05 eV on a centre and 1 point on a share nine times in ten, but another choice of orbitals often changes a share by 10 to 60% of itself, and typically moves a centre by 0.1 eV, or by 0.3 for an early metal's d and 0.7 for a metal's p."}, "notes": ["Our DFT code projects the states on free atoms' orbitals, made orthogonal by Löwdin's method, and our own script averages over energy, so counts and shares are approximate.", "A shell's centre is the mean energy of the middle 80% of its filled states, over all its element's atoms, and its marks are the means around their 10% and 90% points. Its count includes its share of the bonds, so a formally empty shell has one too.", "Energies are from the Fermi level, and states are counted down to −17 eV. A shell may have gaps between its marks, so its centre is a mean and needn't be a level. Weight in a distant band can pull a mark far out, and the centre too.", "Densities of states are of both spins, and are converged to about 5%, except beside narrow peaks and in dips. Those at the Fermi level are averaged over about 0.1 eV, so beside a steep edge they take in its tail.", "The rest of the states lies in shells that aren't named, such as most elements' outer s, or in no orbital, as between the atoms. Most metals' empty p shells aren't projected on, so their neighbours' counts and shares take in part of that weight.", "These states are calculated without spin–orbit coupling, which would split Hf 5d and In 5p.", "The remaining notes are on the crystal's structure and ground state.", "r²SCAN can give a metal moments that are too large, or that the real one lacks, and can choose the wrong order."], "caution": "The crystal's structure or ground state is in some doubt; see the notes after the results.", "values": {"filled_shells": {"Hf 5d": {"electrons_per_atom": 3.0, "centre_eV": -1.62, "lower_mark_eV": -4.0, "upper_mark_eV": -0.3}, "Mo 4d": {"electrons_per_atom": 5.3, "centre_eV": -1.5, "lower_mark_eV": -3.0, "upper_mark_eV": -0.6}, "In 5s": {"electrons_per_atom": 1.1, "centre_eV": -6.16, "lower_mark_eV": -8.2, "upper_mark_eV": -3.1}, "In 5p": {"electrons_per_atom": 2.4, "centre_eV": -2.58, "lower_mark_eV": -6.0, "upper_mark_eV": -0.5}}, "states_at_the_fermi_level_per_eV_per_atom": 0.64, "mean_states_per_eV_per_atom_in_ranges_from_the_fermi_level": {"−1.5 to 0 eV": 1.12, "−0.3 to 0 eV": 0.82, "0 to 0.3 eV": 0.66, "0 to 1.5 eV": 0.57}, "shares_at_the_fermi_level_percent": {"Hf 5d": 73, "In 5p": 12, "Mo 4d": 8, "the rest": 7}, "states_at_the_fermi_level_per_eV_per_atom_of_its_element": {"Hf 5d": 0.75, "Mo 4d": 0.41, "In 5s": 0.011, "In 5p": 0.31}}, "structure": {"cell": {"a": 4.992, "c": 13.4}, "sites": [["Hf", "2a", 0, 0, 0], ["Hf", "8g", 0, 0.5, 0.117], ["Mo", "2b", 0, 0, 0.5], ["In", "4e", 0, 0, 0.2504]], "relaxed_in": "r²SCAN", "starting_structure": "a calculated one from the Alexandria database"}, "ground_state": {"method": "r²SCAN", "program": "our DFT code", "energy_above_hull_meV_per_atom": 85, "magnetic_order": "antiferromagnetic", "kind_of_order_is_decided_in_this_method": false}, "notes_on_the_results": {"notes": ["Within 1.5 eV of the Fermi level the density of states, per eV and atom and averaged over about 0.1 eV, is highest (1.52) at −1.15 eV. It stays above half of that from −1.48 to −0.12 eV. Within 1.5 eV of the Fermi level it is lowest (0.44) at +0.80 eV.", "The remaining notes are on the crystal's structure and ground state.", "The magnetic order is undecided, since the lowest states are too close to rank with confidence."]}, "run_times": {"this_property": ["Our DFT code, r²SCAN single point with density of states (16 atoms, 180 k-points, 1,210-point k-mesh for the density of states, spin-polarised): 2.0 min on 16 vCPUs (AMD EPYC)."]}}